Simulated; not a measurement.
{"property": "adsorption energy", "adsorbate": "CoCp(CO)2", "adsorbate_name": "dicarbonyl(cyclopentadienyl)cobalt", "adsorbate_formula": "C7H5CoO2", "surface": "amorphous SiO₂ with 4.1 OH per nm²", "series": ["Adsorption of compounds of Co on amorphous SiO₂ with 4.1 OH per nm², changing the ligands", "Adsorption of CoCp(CO)2 on hydroxylated amorphous oxides, changing the oxide", "Adsorption of CoCp(CO)2 on hydroxylated SiO₂, changing its form and face", "Adsorption of CoCp(CO)2 on the metals, nitrides and oxides that meet in selective deposition, changing the surface", "Adsorption of CoCp(CO)2 on amorphous SiO₂, changing how the surface is ended"], "definition": "The energy of the slab with one adsorbate, less those of the relaxed clean slab and the free adsorbate, so that a negative one means binding. It has no zero-point, thermal or spin–orbit term.", "method": "Plane-wave PAW DFT, with a dipole correction and Gaussian smearing of 0.01 eV, extrapolated to none. r²SCAN+rVV10 relaxed the slabs at a cutoff of 570 eV with the Γ point. rev-vdW-DF2, RPBE-D3, HSE06-D3 and ωB97M-V are self-consistent single points on those structures, at 510 eV (570 for ωB97M-V). D3 is the dftd3 library's, with zero damping for RPBE and Becke–Johnson damping for HSE06. The free adsorbate is in a box, at Γ, relaxed from a conformer that the learned potential OrbMol chose. The DFT code's cutoffs are the middle of a smooth edge, and its single points have its search for lower electronic states. The slab's runs have no spin, and that with the adsorbate was tested for a magnetic state.", "slab": "The slab was cut from a glass that the learned potential PET-MAD-S 1.6 quenched from the melt, and that r²SCAN+rVV10 relaxed to zero stress. Its lower part is held, and the cut bonds there are capped with H or OH. That potential chose which silanols to condense, and annealed the top, and r²SCAN+rVV10 then chose among several forms. Its cell has 60 O, 29 Si and 12 H, and one adsorbate on one side, which is 0.69 per nm².", "search": "The learned potential PET-MAD with D3 and another learned potential proposed poses from 240 starts and 48 further moves. DFT took a few steps in 14 trials, and went on to relax 4. The search was for the whole molecule, and didn't look for its reactions, whose products may lie much lower. A further search with PET-MAD, from 80 more starts, let the molecule's ligands slip on its metal, and DFT's trials include its best whole poses. Starts were put in contact, so a barrier may lie between the gas and a structure here.", "known_errors": "Against 14 measured energies of small molecules on hydroxylated silica, r²SCAN+rVV10 failed our check. It missed them by 0.51 eV on average (95% of their mean), mostly binding too strongly, and changes between like cases by 0.30 eV (326%). The other methods' errors in the energies were 83% in rev-vdW-DF2, 78% in RPBE-D3, 101% in HSE06-D3 and 93% in ωB97M-V. All but one of those cases set a powder against the best site of a small patch of glass, which has deep hollows and strained Si. They leave out additions across a Si–O bond, by a rule made after the first results. On quartz, the one crystal, r²SCAN+rVV10's error was 5%. None of those adsorbates had Co. In 76 adsorptions of molecules on silicon and, less often, its oxide and nitride, mostly weak ones, the mean differences from our values corrected to CCSD(T) were 8% (0.05 eV) for r²SCAN+rVV10, 10% for rev-vdW-DF2, 12% for ωB97M-V, 15% for RPBE-D3 and 17% for HSE06-D3. In 70 random cases, two searches that were at least as thorough as this one differed by over 0.05 eV in five (by up to 1.2 eV, or about 50%), and in a sixth only one of them found a minimum with the molecule whole. So a lower structure is missed in a few per cent or more. In 25 cases, 1.3 to 2 times the area moved the energy by 0.02 eV on average (1%), and 0.19 at most. In 27 cases on nine crystalline faces, a slab half as thick again moved it by 0.01 eV on average (1%) and 0.08 at most, but on rutile TiO₂(110) the thickness moved it by up to 0.3 eV (12%). ", "notes": ["This is one patch of 1.5 nm² of one glass, whose sites differ from each other and from other patches'. It has strained small rings, and hollows about 5 Å deep.", "The energies here count from a higher, metastable form."], "adsorption_energy_eV": {"r²SCAN+rVV10": -0.9, "rev-vdW-DF2": -0.82, "RPBE-D3": -0.88, "HSE06-D3": -0.94, "ωB97M-V": -0.85}, "agreement": "The 5 functionals agree on the sign. They span 0.12 eV, or 13% of r²SCAN+rVV10's value.", "log10_of_the_desorption_rate_per_s": {"about": "Only an estimate, which takes the binding energy for the barrier. Its prefactor of 1e16 per second is assumed, and could be off by two or three powers of ten. Each 0.1 eV of error in the energy is about another, and r²SCAN+rVV10 mostly binds too strongly, so the true rate is probably higher, and may lie outside the range. A reaction may come first.", "150 °C": {"r²SCAN+rVV10": 5, "range_over_the_functionals": [5, 6]}, "300 °C": {"r²SCAN+rVV10": 8, "range_over_the_functionals": [8, 9]}}, "in_r²SCAN+rVV10": {"geometry": {"about": "A bond here is a distance within 0.4 Å of the sum of two covalent radii, or 0.3 Å with H.", "binding": "No atom of it is within bonding distance of the surface. It accepts 1 hydrogen bond.", "hydrogen_bonds_ang": [{"surface O–H···O": 2.02}], "height_of_its_lowest_C_over_the_outermost_O_ang": -1.14, "its_most_changed_bonds_free_and_adsorbed_ang": {"Co–C": [[2.052, 2.104], [2.091, 2.062], [2.087, 2.063], [2.063, 2.086]], "C–C": [[1.405, 1.441], [1.437, 1.406], [1.441, 1.415], [1.423, 1.439]]}, "largest_move_in_the_slab_but_for_H_ang": {"O": 0.28}, "shortest_distance_to_its_periodic_images_ang": 7.36}, "parts_of_the_energy_eV": {"straining_the_slab": 0.08, "straining_the_adsorbate": 0.03, "joining_the_two_in_those_shapes": -1.01}, "rVV10's_term_within_the_whole_eV": -0.45, "bader_charges_e": {"net_on_the_adsorbate's_atoms": 0.05, "at_its_closest_bonds_before_and_after": {"surface H (which had bonds to 1 O)": [0.61, 0.64], "adsorbate O (which had bonds to 1 C)": [-1.19, -1.21]}}, "dipole_of_the_free_adsorbate_debye": 3.1, "shift_of_the_vacuum_level_on_adsorption_eV": 0.14, "other_relaxed_structures": [{"binding": "No atom of it is within bonding distance of the surface. It accepts 2 hydrogen bonds.", "energy_from_the_same_zero_eV": -0.9}, {"binding": "No atom of it is within bonding distance of the surface, and it has no ordinary hydrogen bond.", "energy_from_the_same_zero_eV": -0.86}], "structure": {"about": "In Å, from the slab's nearest atom, with z along the outward normal.", "cell_ang": [[12.048, 0.0, 0.0], [-0.184, 12.041, 0.0], [0.0, 0.0, 32.0]], "adsorbate": ["Co 3.31 2.87 0.35", "C 5.25 3.51 0.04", "C 5.27 2.29 0.78", "C 4.62 1.32 -0.01", "C 4.24 1.92 -1.27", "C 4.63 3.27 -1.24", "H 5.65 4.46 0.36", "H 5.69 2.15 1.76", "H 4.44 0.29 0.27", "H 3.72 1.42 -2.07", "H 4.49 4.00 -2.02", "C 1.95 1.96 0.80", "O 1.03 1.33 1.12", "C 2.76 4.35 1.05", "O 2.42 5.33 1.55"], "nearest_atoms_of_the_slab": ["H 0.00 0.00 0.00", "H 0.61 3.48 -0.32", "O 2.61 0.48 -4.11", "O 2.62 5.72 -2.61", "O 2.33 3.14 -3.69", "O 7.74 5.92 -0.96", "O -0.09 -0.77 -0.57", "O 8.05 1.29 -0.13", "O 6.92 -0.72 -1.36", "H 8.25 2.24 -0.26", "O 0.78 6.36 -0.94", "O 4.79 5.59 -4.74", "Si 1.82 4.69 -3.59", "Si 1.94 1.87 -4.67", "O -0.24 3.90 -0.52", "O 3.60 -1.85 -3.05", "H 7.67 6.86 -1.18", "Si 2.66 -1.16 -4.19", "O 5.41 -2.79 -1.39", "O 9.03 3.65 -0.70", "Si 8.89 5.00 -1.60", "Si 8.09 0.39 -1.45"]}}, "orbital_levels_from_the_vacuum_eV": {"about": "A thin slab's edges differ from a thick crystal's, and may be those of either face. An empty level within 1.2 eV of the vacuum is left out.", "r²SCAN+rVV10": {"clean_slab_over_the_whole_zone": {"highest_filled": -8.15, "lowest_empty": -1.94}, "free_adsorbate": {"highest_filled": -5.24, "lowest_empty": -2.22}, "with_the_adsorbate_on_the_mesh": {"highest_filled": -5.81, "lowest_empty": -2.8, "shares_of_those_on_the_adsorbate": [0.94, 0.98]}}, "HSE06": {"clean_slab_over_the_whole_zone": {"highest_filled": -9.09, "lowest_empty": -1.75}, "free_adsorbate": {"highest_filled": -5.78, "lowest_empty": -1.35}, "with_the_adsorbate_on_the_mesh": {"highest_filled": -6.25, "lowest_empty": -1.89, "shares_of_those_on_the_adsorbate": [0.95, 0.92]}}}, "runs_below": "They are those on the slab with its adsorbate, and any that ran out of memory. The references' had like inputs, and are left out with their warnings. The first steps were stopped after six on purpose, which the DFT code can call a failure.", "run_times": ["relaxations with a learned potential, and not DFT (116 atoms): 25 s on one shared H100.", "search for poses with the learned potential PET-MAD-S 1.6.0 and D3, 2 runs (116 atoms): 1,263 to 1,834 s each on 16 vCPUs (AMD EPYC, Intel Xeon).", "r²SCAN+rVV10 first steps from several poses in the DFT code, 4 runs (116 atoms): 181 to 637 s each on 8 vCPUs (AMD EPYC, Intel Xeon).", "r²SCAN+rVV10 relaxation, 6 runs (116 atoms): 166 to 699 s each on 8 vCPUs (AMD EPYC, Intel Xeon).", "r²SCAN+rVV10 single point, 3 runs (116 atoms): 283 to 351 s each on 8 vCPUs (AMD EPYC).", "rev-vdW-DF2 and RPBE single points (116 atoms): 48 s on 8 vCPUs (AMD EPYC).", "HSE06 single point (116 atoms): 19 s on one H200.", "ωB97M-V single point (116 atoms): 33 s on one H200."]}